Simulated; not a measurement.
{"series": "Ions by the loss of F from GeF₄₋ₙBrₙ, in the gas", "what_changes": "the number of F ligands that Br replaces, n", "about": "These values are gathered from the members' own records, and the series may have further members that aren't given here. A pair of members is compared in the methods that have both. The methods disagree on it if two put it in opposite orders, each by more than any stated margin, and it's otherwise too close to tell if one is within that margin. Signs are counted likewise. A percentage is null where the mean size is within the margin. Agreement between methods doesn't show that they're right.", "quantities": [{"quantity": "the threshold at 0 K of dissociative attachment, with the electron on what is lost, in eV", "methods_and_checks": ["A threshold is the least energy that an electron has to bring for the parts at rest, with no barrier or resonance calculated, and a negative one means that the step gives out energy. Single points in PySCF, in a triple-zeta basis with diffuse functions (quadruple zeta for CCSD(T)), on ωB97X-D3(BJ) structures, with a shared spin–orbit shift and, unless the value is vertical, zero-point energy. A member may never have been made. Each ion has the lowest form that any start reached. Other isomers weren't searched for, and may lie lower. Thresholds of attachment aren't checked against measurements."], "members": [{"member": "e⁻ + GeF4 → GeF3 + F⁻", "ωB97M-V": 1.86, "PBE0-D3(BJ)": 1.86, "r²SCAN-D4": 1.88, "B2GP-PLYP-D3(BJ)": 1.93, "CCSD(T)": 2.09}, {"member": "e⁻ + GeF3Br → GeF2Br + F⁻", "ωB97M-V": 1.78, "PBE0-D3(BJ)": 1.76, "r²SCAN-D4": 1.78, "B2GP-PLYP-D3(BJ)": 1.82, "CCSD(T)": 1.97}, {"member": "e⁻ + GeF2Br2 → GeFBr2 + F⁻", "ωB97M-V": 1.69, "PBE0-D3(BJ)": 1.65, "r²SCAN-D4": 1.68, "B2GP-PLYP-D3(BJ)": 1.7, "CCSD(T)": 1.85}, {"member": "e⁻ + GeFBr3 → GeBr3 + F⁻", "ωB97M-V": 1.59, "PBE0-D3(BJ)": 1.53, "r²SCAN-D4": 1.56, "B2GP-PLYP-D3(BJ)": 1.57, "CCSD(T)": 1.71}], "agreement": {"margin": 0.05, "all methods": {"on_each_member's_sign": {"agree": 4, "disagree": 0}, "on_each_pair's_order": {"agree": 6, "disagree": 0}}, "PBE0-D3(BJ) against ωB97M-V": {"on_each_member's_sign": {"agree": 4, "disagree": 0}, "on_each_pair's_order": {"agree": 6, "disagree": 0}, "mean_difference": -0.03, "mean_absolute_difference_as_percent_of_the_mean_size": 1.7, "mean_absolute_difference_in_changes_between_members_as_percent_of_their_mean_size": 22.2}, "r²SCAN-D4 against ωB97M-V": {"on_each_member's_sign": {"agree": 4, "disagree": 0}, "on_each_pair's_order": {"agree": 6, "disagree": 0}, "mean_difference": -0.005, "mean_absolute_difference_as_percent_of_the_mean_size": 0.9, "mean_absolute_difference_in_changes_between_members_as_percent_of_their_mean_size": 17.8}, "B2GP-PLYP-D3(BJ) against ωB97M-V": {"on_each_member's_sign": {"agree": 4, "disagree": 0}, "on_each_pair's_order": {"agree": 6, "disagree": 0}, "mean_difference": 0.025, "mean_absolute_difference_as_percent_of_the_mean_size": 2.0, "mean_absolute_difference_in_changes_between_members_as_percent_of_their_mean_size": 33.3}, "CCSD(T) against ωB97M-V": {"on_each_member's_sign": {"agree": 4, "disagree": 0}, "on_each_pair's_order": {"agree": 6, "disagree": 0}, "mean_difference": 0.175, "mean_absolute_difference_as_percent_of_the_mean_size": 10.1, "mean_absolute_difference_in_changes_between_members_as_percent_of_their_mean_size": 40.0}}}, {"quantity": "the threshold at 0 K of dissociative ionisation, in eV", "methods_and_checks": ["A threshold is the least energy that an electron has to bring for the parts at rest, with no barrier or resonance calculated, and a negative one means that the step gives out energy. Single points in PySCF, in a triple-zeta basis with diffuse functions (quadruple zeta for CCSD(T)), on ωB97X-D3(BJ) structures, with a shared spin–orbit shift and, unless the value is vertical, zero-point energy. A member may never have been made. Each ion has the lowest form that any start reached. Other isomers weren't searched for, and may lie lower. The check that follows covers only the members that are marked as within it. On 16 measured thresholds of dissociative ionisation (of halomethanes, three hydrides and three carbonyls), ωB97M-V is off by a mean of 0.25 eV (2.1%), which passes the limit of 3% that was set beforehand, as do its trends."], "members": [{"member": "e⁻ + GeF4 → GeF3⁺ + F + 2 e⁻", "ωB97M-V": 15.32, "PBE0-D3(BJ)": 15.23, "r²SCAN-D4": 15.37, "B2GP-PLYP-D3(BJ)": 15.36, "CCSD(T)": 15.46}, {"member": "e⁻ + GeF3Br → GeF2Br⁺ + F + 2 e⁻", "ωB97M-V": 14.3, "PBE0-D3(BJ)": 14.2, "r²SCAN-D4": 14.35, "B2GP-PLYP-D3(BJ)": 14.31, "CCSD(T)": 14.42}, {"member": "e⁻ + GeF2Br2 → GeFBr2⁺ + F + 2 e⁻", "ωB97M-V": 13.59, "PBE0-D3(BJ)": 13.46, "r²SCAN-D4": 13.61, "B2GP-PLYP-D3(BJ)": 13.56, "CCSD(T)": 13.68}, {"member": "e⁻ + GeFBr3 → GeBr3⁺ + F + 2 e⁻", "ωB97M-V": 13.05, "PBE0-D3(BJ)": 12.89, "r²SCAN-D4": 13.04, "B2GP-PLYP-D3(BJ)": 12.99, "CCSD(T)": 13.12}], "agreement": {"margin": 0.05, "all methods": {"on_each_member's_sign": {"agree": 4, "disagree": 0}, "on_each_pair's_order": {"agree": 6, "disagree": 0}}, "PBE0-D3(BJ) against ωB97M-V": {"on_each_member's_sign": {"agree": 4, "disagree": 0}, "on_each_pair's_order": {"agree": 6, "disagree": 0}, "mean_difference": -0.12, "mean_absolute_difference_as_percent_of_the_mean_size": 0.9, "mean_absolute_difference_in_changes_between_members_as_percent_of_their_mean_size": 3.2}, "r²SCAN-D4 against ωB97M-V": {"on_each_member's_sign": {"agree": 4, "disagree": 0}, "on_each_pair's_order": {"agree": 6, "disagree": 0}, "mean_difference": 0.0275, "mean_absolute_difference_as_percent_of_the_mean_size": 0.2, "mean_absolute_difference_in_changes_between_members_as_percent_of_their_mean_size": 2.8}, "B2GP-PLYP-D3(BJ) against ωB97M-V": {"on_each_member's_sign": {"agree": 4, "disagree": 0}, "on_each_pair's_order": {"agree": 6, "disagree": 0}, "mean_difference": -0.01, "mean_absolute_difference_as_percent_of_the_mean_size": 0.2, "mean_absolute_difference_in_changes_between_members_as_percent_of_their_mean_size": 4.5}, "CCSD(T) against ωB97M-V": {"on_each_member's_sign": {"agree": 4, "disagree": 0}, "on_each_pair's_order": {"agree": 6, "disagree": 0}, "mean_difference": 0.105, "mean_absolute_difference_as_percent_of_the_mean_size": 0.7, "mean_absolute_difference_in_changes_between_members_as_percent_of_their_mean_size": 3.2}}}, {"quantity": "the threshold at 0 K of dissociative attachment, with the electron on what remains, in eV", "methods_and_checks": ["A threshold is the least energy that an electron has to bring for the parts at rest, with no barrier or resonance calculated, and a negative one means that the step gives out energy. Single points in PySCF, in a triple-zeta basis with diffuse functions (quadruple zeta for CCSD(T)), on ωB97X-D3(BJ) structures, with a shared spin–orbit shift and, unless the value is vertical, zero-point energy. A member may never have been made. Each ion has the lowest form that any start reached. Other isomers weren't searched for, and may lie lower. Thresholds of attachment aren't checked against measurements."], "members": [{"member": "e⁻ + GeF4 → GeF3⁻ + F", "ωB97M-V": 1.39, "PBE0-D3(BJ)": 1.42, "r²SCAN-D4": 1.55, "B2GP-PLYP-D3(BJ)": 1.54, "CCSD(T)": 1.66}, {"member": "e⁻ + GeF3Br → GeF2Br⁻ + F", "ωB97M-V": 1.26, "PBE0-D3(BJ)": 1.27, "r²SCAN-D4": 1.39, "B2GP-PLYP-D3(BJ)": 1.39, "CCSD(T)": 1.49}, {"member": "e⁻ + GeF2Br2 → GeFBr2⁻ + F", "ωB97M-V": 1.16, "PBE0-D3(BJ)": 1.14, "r²SCAN-D4": 1.26, "B2GP-PLYP-D3(BJ)": 1.27, "CCSD(T)": 1.34}, {"member": "e⁻ + GeFBr3 → GeBr3⁻ + F", "ωB97M-V": 1.06, "PBE0-D3(BJ)": 1.01, "r²SCAN-D4": 1.13, "B2GP-PLYP-D3(BJ)": 1.13, "CCSD(T)": 1.19}], "agreement": {"margin": 0.05, "all methods": {"on_each_member's_sign": {"agree": 4, "disagree": 0}, "on_each_pair's_order": {"agree": 6, "disagree": 0}}, "PBE0-D3(BJ) against ωB97M-V": {"on_each_member's_sign": {"agree": 4, "disagree": 0}, "on_each_pair's_order": {"agree": 6, "disagree": 0}, "mean_difference": -0.0075, "mean_absolute_difference_as_percent_of_the_mean_size": 2.3, "mean_absolute_difference_in_changes_between_members_as_percent_of_their_mean_size": 24.8}, "r²SCAN-D4 against ωB97M-V": {"on_each_member's_sign": {"agree": 4, "disagree": 0}, "on_each_pair's_order": {"agree": 6, "disagree": 0}, "mean_difference": 0.115, "mean_absolute_difference_as_percent_of_the_mean_size": 9.4, "mean_absolute_difference_in_changes_between_members_as_percent_of_their_mean_size": 27.5}, "B2GP-PLYP-D3(BJ) against ωB97M-V": {"on_each_member's_sign": {"agree": 4, "disagree": 0}, "on_each_pair's_order": {"agree": 6, "disagree": 0}, "mean_difference": 0.115, "mean_absolute_difference_as_percent_of_the_mean_size": 9.4, "mean_absolute_difference_in_changes_between_members_as_percent_of_their_mean_size": 23.9}, "CCSD(T) against ωB97M-V": {"on_each_member's_sign": {"agree": 4, "disagree": 0}, "on_each_pair's_order": {"agree": 6, "disagree": 0}, "mean_difference": 0.203, "mean_absolute_difference_as_percent_of_the_mean_size": 16.6, "mean_absolute_difference_in_changes_between_members_as_percent_of_their_mean_size": 43.1}}}]}